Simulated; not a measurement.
{"formula": "La5AgTe8", "space_group": "I-4", "property": "electronic permittivity and Born charges", "method": {"name": "HSE06 perturbation theory, with the ions held, on the structure from r²SCAN+rVV10", "program": "dft", "known_error": "In our tests of HSE06 on 19 crystals without moments, the electronic permittivity was typically 2% from the measured one, and at worst 35% too low."}, "notes": ["The indices and the reflectance, at normal incidence, hold well below the gap and above the vibrations, and the polarisability is by Clausius and Mossotti's relation. A single permittivity is a mean over directions, and the single index and the reflectance follow from the mean electronic permittivity. The principal indices are listed lowest first, and the birefringence is their spread.", "Tensors have x along a and y in the plane of a and b, and a Born tensor is that of the atom at its site's listed position, with a row for each direction of the field. An element's sites are numbered in the structure's order.", "The structure's stability wasn't tested in HSE06.", "The values leave out spin–orbit coupling.", "The remaining notes are on the crystal's structure and ground state.", "r²SCAN+rVV10 puts Cu's and Ag's filled d levels too high, so such a compound's gap is typically 0.6 to 1.1 eV too narrow, and can close.", "With spin–orbit coupling a gap in r²SCAN+rVV10 is usually too narrow, so it needn't be nearer the real one than the gap without."], "caution": "Some of these results are doubtful; see the notes after them.", "structure": {"cell": {"a": 9.544, "c": 9.797}, "sites": [["Ag", "2a", 0, 0, 0], ["La", "2c", 0, 0.5, 0.25], ["La", "8g", 0.1267, 0.2518, 0.6318], ["Te", "8g", 0.0682, 0.313, 0.9571], ["Te", "8g", 0.0784, 0.1796, 0.3136]], "relaxed_in": "r²SCAN+rVV10", "starting_structure": "a calculated one from the Alexandria database"}, "values": {"electronic_permittivity": 10.4, "refractive_index": 3.23, "principal_refractive_indices": [3.201, 3.243, 3.243], "birefringence": 0.042, "reflectance_below_the_gap": 0.278, "electronic_polarisability_Å3_per_formula_unit": 80.8, "electronic_permittivity_tensor": [[10.5, 0, 0], [0, 10.5, 0], [0, 0, 10.2]], "born_charges_e": [{"site": "Ag", "mean": 1.78, "tensor": [[1.99, -0.11, 0], [0.11, 1.99, 0], [0, 0, 1.36]]}, {"site": "La1", "mean": 4.13, "tensor": [[4.01, -0.11, 0], [0.11, 4.01, 0], [0, 0, 4.37]]}, {"site": "La2", "mean": 4.15, "tensor": [[4.18, -0.04, 0], [-0.01, 4.22, -0.05], [0.02, -0.05, 4.05]]}, {"site": "Te1", "mean": -2.83, "tensor": [[-3.14, -0.04, -0.31], [-0.13, -2.32, -0.3], [-0.31, -0.23, -3.03]]}, {"site": "Te2", "mean": -2.8, "tensor": [[-3.01, 0.39, 0.27], [0.33, -2.93, 0.14], [0.5, 0.18, -2.45]]}]}, "ground_state": {"method": "r²SCAN+rVV10", "program": "dft", "energy_above_hull_meV_per_atom": 35, "magnetic_order": "none"}, "notes_on_the_results": {"notes": ["Where the gap without exact exchange is narrow or closed, as it is here, HSE06's electronic permittivity can be far off."]}, "run_times": {"this_property": ["HSE06 single point (14 atoms, 3×3×3 k-mesh): 62 s on 16 vCPUs (Intel Xeon).", "HSE06 DFPT permittivity and Born charges with their ground state (14 atoms, 3×3×3 k-mesh, further k-points of its own for the field's response): 3.1 min on 32 vCPUs (Intel Xeon).", "Together these used 2.0 vCPU-hours."]}}